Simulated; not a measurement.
{"formula": "Na3Ca2PuO6", "space_group": "C2/m", "property": "Bader charges", "method": {"name": "r²SCAN+U (U = 1 eV on Pu), with Bader's analysis of the density", "program": "our DFT code", "known_error": "In our tests on over 100 crystals, our DFT code's and VASP's mean charges of an element differed by 0.01 e in the median, and by about 0.3 e at most, in perchlorates, where our DFT code's match a calculation with all the electrons."}, "notes": ["A Bader charge is not an oxidation state: in a salt it's usually smaller, and in an alloy it also counts how the atoms share the space.", "Our own script averages the atoms' charges, and gives any maximum of the density on a bond between two like atoms of a non-metal or metalloid to those atoms.", "The values leave out spin–orbit coupling.", "The remaining notes are on the crystal's structure and ground state.", "r²SCAN+U can choose the wrong magnetic order, or give one to a crystal that really has none."], "caution": "The crystal's structure or ground state is in some doubt; see the notes after the results.", "values": {"mean_charges_e": {"Na": 0.87, "Ca": 1.54, "Pu": 2.49, "O": -1.36}, "mean_basin_volumes_Å3": {"Na": 8.5, "Ca": 11.6, "Pu": 14.8, "O": 16.7}}, "structure": {"cell": {"a": 5.887, "b": 10.195, "c": 5.816, "beta": 109.89}, "sites": [["Na", "2a", 0, 0, 0], ["Na", "4g", 0, 0.3319, 0], ["Ca", "4h", 0, 0.1669, 0.5], ["Pu", "2d", 0, 0.5, 0.5], ["O", "4i", 0.2649, 0, 0.7122], ["O", "8j", 0.2267, 0.3459, 0.7182]], "relaxed_in": "r²SCAN+U (U = 1 eV on Pu)", "starting_structure": "a calculated one from the Alexandria database"}, "ground_state": {"method": "r²SCAN+U", "program": "our DFT code", "energy_above_hull_meV_per_atom": 0, "magnetic_order": "ferromagnetic", "kind_of_order_is_decided_in_this_method": false}, "notes_on_the_results": {"notes": ["The remaining notes are on the crystal's structure and ground state.", "The ground state's moments on plutonium are the spins alone, without the orbital moments that spin–orbit coupling brings. The real moments on plutonium, and their order, may be quite different, or they may vanish.", "The magnetic order is undecided, since the lowest states are too close to rank with confidence."]}, "run_times": {"this_property": ["Our DFT code, r²SCAN+U single point with Bader charges (12 atoms, 288 k-points, spin-polarised): 27 s on 16 vCPUs (AMD EPYC)."]}}